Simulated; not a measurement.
{"formula": "LiSrSbS3", "space_group": "P2_1/c", "property": "Seebeck coefficient against doping and temperature", "of": {"carriers": "holes"}, "method": {"name": "Boltzmann equation at a constant relaxation time, on r²SCAN's bands with spin–orbit coupling", "program": "The DFT code and BoltzTraP2 26.3.1", "known_error": "In our only tests with gaps over 1 eV in r²SCAN, on three oxides and TiCoSb, whose gaps reach 2.2 eV, it fell short of all 14 measured coefficients, typically by a third. Our checks add no k-points between the lines that a note describes, so a value can occasionally be off by several times what they show, above all where many bands cross near an edge, as in a supercell."}, "notes": ["Each mass is that of one parabolic band with as many holes and the same conductivity or Seebeck coefficient.", "The values without an axis are for grains of all orientations side by side. In so low a symmetry the axes are the conductivity's principal ones, which are found anew at each doping and temperature.", "While one sign of carrier conducts, the coefficient depends on how the relaxation time changes with energy, and not on its length. The second set of values has scattering in proportion to the density of states, which in doped crystals missed measurements by more, nearly always falling short, and sometimes had the wrong sign.", "The highest power factor is sought among the dopings of 10¹⁷ to 10²¹ per cm³ that give the coefficient the carriers' own sign, and leave the Fermi level within 0.5 eV of the gap.", "Doping only moves the Fermi level in the static crystal's bands, which is crude at 10²¹ per cm³. Phonon drag and polarons are left out, and whether the crystal can be so doped or so heated isn't calculated.", "The remaining notes are on the crystal's structure and ground state.", "The gap in r²SCAN is typically 20 to 30% too narrow, by our tests."], "values": {"net_doping_per_cm3": [1e+18, 1e+19, 1e+20, 1e+21], "seebeck_coefficient_microvolt_per_K": {"300 K": [554, 358, 176, 68], "600 K": [664, 466, 274, 112], "900 K": [717, 519, 322, 137]}, "seebeck_coefficient_with_scattering_by_density_of_states_microvolt_per_K": {"300 K": [495, 298, 116, 10], "600 K": [590, 392, 199, 54], "900 K": [652, 454, 259, 91]}, "seebeck_coefficient_by_axis_microvolt_per_K": {"best conducting": {"300 K": [562, 366, 186, 94], "600 K": [689, 491, 300, 135], "900 K": [737, 539, 342, 150]}, "second": {"300 K": [560, 363, 177, 29], "600 K": [643, 445, 250, 68], "900 K": [688, 490, 292, 104]}, "third": {"300 K": [524, 327, 143, 64], "600 K": [636, 438, 248, 107], "900 K": [705, 507, 312, 143]}}, "conductivity_over_relaxation_time_1e18_per_ohm_m_s": {"300 K": [0.021, 0.2, 1.9, 12], "600 K": [0.015, 0.15, 1.4, 11], "900 K": [0.011, 0.11, 1.1, 9.1]}, "conductivity_over_relaxation_time_by_axis_1e18_per_ohm_m_s": {"best conducting": {"300 K": [0.026, 0.26, 2.4, 20], "600 K": [0.021, 0.21, 2.1, 19], "900 K": [0.019, 0.18, 1.8, 17]}, "second": {"300 K": [0.024, 0.24, 2.3, 13], "600 K": [0.017, 0.17, 1.6, 9.6], "900 K": [0.011, 0.11, 1.1, 7.5]}, "third": {"300 K": [0.011, 0.11, 0.89, 3.8], "600 K": [0.0062, 0.062, 0.57, 3.5], "900 K": [0.0044, 0.043, 0.42, 3.1]}}, "fermi_level_below_the_valence_band_top_eV": {"300 K": [-0.1, -0.04, 0.03, 0.15], "600 K": [-0.28, -0.16, -0.03, 0.13], "900 K": [-0.48, -0.3, -0.11, 0.1]}, "conductivity_mass_in_electron_masses": {"300 K": [1.4, 1.4, 1.5, 2.3], "600 K": [1.9, 1.9, 2.0, 2.6], "900 K": [2.5, 2.5, 2.5, 3.1]}, "seebeck_mass_in_electron_masses": {"300 K": [1.6, 1.6, 1.7, 2.3], "600 K": [1.9, 1.9, 1.9, 2.1], "900 K": [1.9, 1.9, 1.9, 1.8]}, "highest_power_factor_over_relaxation_time_1e10_W_per_m_K2_s": {"300 K": 6.0, "600 K": 15, "900 K": 18}, "doping_at_that_power_factor_per_cm3": {"300 K": 2e+20, "600 K": 5e+20, "900 K": 6e+20}, "seebeck_coefficient_at_that_power_factor_microvolt_per_K": {"300 K": 124, "600 K": 156, "900 K": 179}, "gap_of_these_bands_eV": 2.03}, "structure": {"cell": {"a": 5.999, "b": 12.4, "c": 7.974, "beta": 90.68}, "sites": [["Li", "4e", 0.2605, 0.2297, 0.1444], ["Sr", "4e", 0.2554, 0.5758, 0.1523], ["Sb", "4e", 0.2311, 0.5929, 0.6505], ["S", "4e", 0.1694, 0.1228, 0.8617], ["S", "4e", 0.2409, 0.0658, 0.3442], ["S", "4e", 0.3194, 0.7292, 0.8663]], "relaxed_in": "r²SCAN", "starting_structure": "a measured one from the Crystallography Open Database"}, "ground_state": {"method": "r²SCAN", "program": "dft", "energy_above_hull_meV_per_atom": 1, "magnetic_order": "none"}, "notes_on_the_results": {"notes": ["The bands have a gap of 2.03 eV, against a gap of 2.06 eV without spin–orbit coupling.", "The sums count the calculated bands' states within 1.2 eV of the band edges, with BoltzTraP2's limit on the Fermi function's argument (fd._FD_XMAX) set to 60. For the second set, our script finds the mean squared velocity at each energy in bins of 0.005 meV, on up to eight randomly shifted k-meshes.", "BoltzTraP2 interpolated the bands from 406 k-points that symmetry leaves distinct, and misses further points near the edges by about 1 meV. The crystal's lattice planes lie up to 12.4 Å apart, so each k-point near a band edge was put on a line of 12 across the zone, at right angles to those planes. As a check, the sums were repeated with lines of half as many, and with a Fourier series that is smoother from one line to the next, each time with other random shifts. That changes the given tables of Seebeck coefficients and conductivities by 4% or less, with a coefficient's size taken as at least 86 μV/K and at most 500."]}, "run_times": {"this_property": ["r²SCAN+SOC single point with band energies, 3 runs (24 atoms, 16 k-points): from 49 s (bands at 30 k-points) to 2.4 min (bands at 127 k-points) on 16 vCPUs (Intel Xeon), summing to 4.8 min.", "r²SCAN+SOC single point with band energies (24 atoms, 16 k-points, bands at 207 k-points): 6.3 min on 16 vCPUs (Intel Xeon).", "BoltzTraP2, band interpolation and Boltzmann transport, 3 runs (24 atoms, 17 bands): from 14 s (406 irreducible k-points) to 16 s (280 irreducible k-points) on 4 vCPUs (AMD EPYC), summing to 44 s.", "Together these used 3.0 vCPU-hours."]}}